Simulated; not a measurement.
{"series": "XPS lines: A vacancy of O, in a stack of amorphous HfO₂ between Ti₃AlC(001) electrodes, by its depth", "what_changes": "its depth. The atom with the hole differs too, as each member says", "about": "These values are gathered from the members' own records, and the series may have further members that aren't given here. A pair of members is compared in the methods that have both. The methods disagree on it if two put it in opposite orders, each by more than any stated margin, and it's otherwise too close to tell if one is within that margin. Signs are counted likewise. A percentage is null where the mean size is within the margin. Agreement between methods doesn't show that they're right.", "quantities": [{"quantity": "the change that the defect makes in an atom's O 1s binding energy, in eV", "methods_and_checks": ["XPS binding energies by ΔSCF in VASP 6.6.1, with plane waves to 420 eV and PAW potentials, in the meta-GGA r²SCAN, the meta-GGA LAK and the GGA PBEsol, each self-consistent. A binding energy is the total energy with one core electron taken from one atom, less the ground state's, with the atoms held. The valence electrons relax about the hole. The hole is spherical and has no spin, and the other core electrons are frozen, so there are no multiplets, spin–orbit splittings, satellites or widths. The structures were relaxed beforehand in our DFT code's r²SCAN. The runs have the one k-point (¼, ¼, 0), 0.2 eV of Gaussian smearing and no spin. The electron goes to the Fermi level, so the cell stays neutral. The hole's periodic images are removed by this study's own model of a Gaussian charge between grounded plates, with the oxide's calculated optical permittivity. The metal's electrons screen the hole, partly on its own atom, whose gain is counted in the bands within about 1 eV of the Fermi level. Holes are made only in the metal and within about 5.5 Å of it, since in so small a cell a further one and its images can pull the oxide's conduction band down to the Fermi level. The defect has the lowest form that a search found near its site, from starts that were built by rule or proposed by learned potentials. It's named as it was built, and its bonds show what it became. Only a few of the added and near atoms have a hole. Most near ones were picked for a bond to an added atom or for the largest change of their potential in our DFT code, so they aren't typical. The Fermi level sets its charge. Its own images are removed by that model too, with the static permittivity and a charge that is fitted to the far atoms' levels. Each binding energy is calculated as a difference from the same line in a gas, and put on an absolute scale by the measured O 1s at 539.9 eV in H₂O (as given in Huang, J. Chem. Theory Comput., 20, 7990, 2024). A shift uses no measured value. Against measurements, this study's HSE06 values (r²SCAN's at metals) were off on average by 0.32 eV (28.4%) in 55 shifts of atoms at interfaces or defects (with the right sign in 50 of the 51 of 0.3 eV or more), 0.33 eV (12.1%) in 16 shifts between layers (with the right sign in 16 of the 16 of 0.3 eV or more) and 0.42 eV (42% of a typical shift of 1 eV) in 38 lines counted from another element's or from a metal's Fermi level. Our marks are 25% with nine right signs in ten for each of the first two groups, and 0.5 eV for the third. By those, the first misses. Without GeO₂'s values, whose miss led us to change Ge's PAW file, the first group was 0.29 eV (26.6%) off, and the first misses. 49 more measured values have no calculated one. A measured peak's assignment to a bonding is itself often inferred, and some were measured on another shell, as Ga's and Ge's 3d. Of the shifts in the first two groups, O's 12 were 0.50 eV (32.1%) off. As a test of the frozen core, HSE06's shifts between gas molecules were set against all-electron ΔSCF in PySCF: O 1s was, on average over 15 shifts, 0.02 eV (1%) off. Each value is one atom's, in one small model, and atoms of one bonding differ by a few tenths of an eV in a glass. The core is frozen but for the hole."], "members": [{"member": "a vacancy of O (built at O237), 1.8 Å into the amorphous HfO₂ from the electrode's outer plane at interface 1: O208, 2.4 Å from the defect's centre, with bonds to three Hf", "r²SCAN": -0.09, "LAK": -0.1, "PBEsol": -0.06}, {"member": "a vacancy of O (built at O237), 1.8 Å into the amorphous HfO₂ from the electrode's outer plane at interface 1: O218, 2.8 Å from the defect's centre, with bonds to two Hf and one Ti", "r²SCAN": -0.02, "LAK": -0.03, "PBEsol": 0.0}, {"member": "a vacancy of O (built at O201), 3.8 Å into the amorphous HfO₂ from the electrode's outer plane at interface 1: O269, 3.6 Å from the defect's centre, with bonds to four Hf", "r²SCAN": -0.1, "LAK": -0.1, "PBEsol": -0.09}, {"member": "a vacancy of O (built at O201), 3.8 Å into the amorphous HfO₂ from the electrode's outer plane at interface 1: O270, 2.5 Å from the defect's centre, with bonds to three Hf", "r²SCAN": -0.17, "LAK": -0.18, "PBEsol": -0.15}], "agreement": {"margin": 0.1, "all methods": {"on_each_member's_sign": {"agree": 1, "disagree": 0, "too_close_to_tell": 3}, "on_each_pair's_order": {"agree": 1, "disagree": 0, "too_close_to_tell": 5}}, "LAK against r²SCAN": {"on_each_member's_sign": {"agree": 1, "disagree": 0, "too_close_to_tell": 3}, "on_each_pair's_order": {"agree": 1, "disagree": 0, "too_close_to_tell": 5}, "mean_difference": -0.0075, "mean_absolute_difference_as_percent_of_the_mean_size": null, "mean_absolute_difference_in_changes_between_members_as_percent_of_their_mean_size": null}, "PBEsol against r²SCAN": {"on_each_member's_sign": {"agree": 1, "disagree": 0, "too_close_to_tell": 3}, "on_each_pair's_order": {"agree": 1, "disagree": 0, "too_close_to_tell": 5}, "mean_difference": 0.02, "mean_absolute_difference_as_percent_of_the_mean_size": null, "mean_absolute_difference_in_changes_between_members_as_percent_of_their_mean_size": null}}}]}